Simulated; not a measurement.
{"formula": "NaTlPuF6", "space_group": "P-31c", "property": "relaxed structure and formation energy", "method": {"name": "r²SCAN", "program": "dft", "known_error": "On compounds of Pa to Cm in our tests, with or without rVV10, it missed over 50 measured formation enthalpies by 0.07 to 0.08 eV per atom and 147 volumes by 2.2% on average."}, "notes": ["A learned potential took the relaxation's first steps, and DFT finished it. No distortion of lower symmetry was looked for, except any that an order of spins or orbitals brings, so the crystal may be unstable against one.", "The values with spin–orbit coupling rest on a further run, with no atom moved and the spins started along c. All the others leave it out. With Pa to Cm we haven't tested the coupling's effect on the formation energy against measurement, and it can differ much between functionals and between programs.", "The hull is built from a list of measured and predicted phases of these elements, in the same method. Most of those were relaxed by a learned potential and then loosely by DFT, which in a few left the potential's cell as it was.", "In our tests the cohesive energies of Th to Cm missed by up to 1 eV per atom.", "Without spin–orbit coupling, which lowers free atoms of Tl, Pb, Bi and Po, the cohesive energy is too high.", "The density takes Pu's mass number as 244.", "The formation energy is relative to bcc Na, hcp Tl, distorted δ-Pu (not its usual form, antiferromagnetic in r²SCAN, unlike the real metal) and F₂ molecules.", "Our list of phases has no other structure of this formula, so none was compared.", "A partly filled 5f shell has several states in r²SCAN, and a calculation can end in one that is up to 0.1 eV per atom above the lowest, with another gap and another ranking of the magnetic orders.", "The moments on plutonium are the spins alone, without the orbital moment, which opposes the spin and is usually as large or larger. The real moments on plutonium, and their order, may be quite different, or they may vanish.", "Plutonium has no stable isotope, so this crystal is radioactive.", "With spin–orbit coupling a gap in r²SCAN is usually too narrow, so it needn't be nearer the real one than the gap without.", "r²SCAN can choose the wrong magnetic order, or give one to a crystal that really has none."], "caution": "Some of these results are doubtful; see the notes after them.", "values": {"formation_energy_eV_per_atom": -3.222, "energy_above_hull_meV_per_atom": 82, "cohesive_energy_eV_per_atom": 4.52, "band_gap_eV": 1.47, "gap_is_direct": true, "least_direct_gap_eV": 1.47, "density_g_per_cm3": 5.44, "volume_Å3_per_atom": 19.87, "magnetic_order": "ferromagnetic", "kind_of_order_is_decided_in_this_method": false, "net_moment_μB_per_formula_unit": 4.0, "formation_energy_with_spin_orbit_eV_per_atom": -3.213, "band_gap_with_spin_orbit_eV": 1.26, "dimensions_of_bonding": 3, "is_polar": false, "nearest_neighbours_Å": {"Pu–F": 2.16, "Na–F": 2.31, "Tl–F": 2.8}, "neighbours": {"Na": "6 F at 2.31 Å [NaF₆ octahedron, angles 74 to 97°]", "Tl": "6 F at 2.80 Å [TlF₆ octahedron]", "Pu": "6 F at 2.16 Å [PuF₆ octahedron, angles 80 to 94°]", "F": "1 Pu at 2.16 Å, 1 Na at 2.31 Å and 1 Tl at 2.80 Å"}, "shortest_distances_of_other_pairs_Å": {"Na–Pu": 3.5}, "lowest_mixture_of_other_formulas": [{"formula": "Na2PuF6", "space_group": "P-3", "share_of_atoms": 0.5, "formation_energy_eV_per_atom": -3.555, "structure_is_by_analogy": true}, {"formula": "Tl2PuF6", "space_group": "Cmcm", "share_of_atoms": 0.5, "formation_energy_eV_per_atom": -3.054, "structure_is_by_analogy": true}], "energy_above_that_mixture_meV_per_atom": 82}, "structure": {"cell": {"a": 6.065, "c": 11.228}, "sites": [["Na", "2c", "1/3", "2/3", 0.25], ["Tl", "2b", 0, 0, 0], ["Pu", "2d", "2/3", "1/3", 0.25], ["F", "12i", 0.0177, 0.3801, 0.6477]], "relaxed_in": "r²SCAN", "before_relaxation": {"source": "a calculated one from the Alexandria database", "space_group": "P-31c", "cell": {"a": 6.143, "c": 11.347}, "sites": [["Na", "2c", "1/3", "2/3", 0.25], ["Tl", "2b", 0, 0, 0], ["Pu", "2d", "2/3", "1/3", 0.25], ["F", "12i", 0.0252, 0.3832, 0.6472]]}}, "notes_on_the_results": {"notes": ["Through its 6 F, Na shares edges with 3 Pu, and corners with 6 Tl. Through its 6 F, Tl shares corners with 6 Na and 6 Pu. Through its 6 F, Pu shares edges with 3 Na, and corners with 6 Tl.", "The magnetic order is undecided, since the lowest states are too close to rank with confidence.", "A distortion to a lower symmetry strains the crystal by up to 1.8% and shifts atoms by up to 0.06 Å, which is averaged out in the structure that is given.", "The band gap is direct, at M. Both edges of the gap belong to the majority spin. The valence bands are as high at a point near k = (0.2, 0.18, 0), to within 0.01 eV. The conduction bands are as low at a point near k = (0.37, −0.18, 0.35), to within 0.01 eV. r²SCAN puts the filled 5f levels of plutonium too high and the empty ones too low, so the real gap may be much wider than r²SCAN's, as it was by 1.5 to 2 eV in our tests of three dioxides. Here k is in the reciprocal axes of the conventional cell."]}, "run_times": {"relaxation_and_ground_state": ["The learned potential PET-OMat, first guess at the structure, which DFT may not use (18 atoms): 17 s on 4 vCPUs (Intel Xeon).", "r²SCAN single point, 3 runs (18 atoms, 32 k-points, spin-polarised): from 51 s to 64 s (both of those: light settings) on 4 vCPUs (Intel Xeon), summing to 2.9 min.", "r²SCAN single point, 8 runs (spin-polarised): from 25 s to 8.2 min (both of those: 36 atoms, 16 k-points, light settings) on 16 vCPUs (Intel Xeon), summing to 20 min.", "r²SCAN relaxation, 6 runs (spin-polarised): from 72 s (18 atoms, 144 k-points, 2 steps) to 12 min (36 atoms, 15 k-points, 12 steps) on 16 vCPUs (Intel Xeon), summing to 40 min.", "r²SCAN single point with band energies, 3 runs (18 atoms, spin-polarised): from 50 s (24 k-points, bands at 19 k-points) to 3.5 min (108 k-points, bands at 135 k-points) on 16 vCPUs (Intel Xeon), summing to 7.2 min.", "r²SCAN+SOC single point with band energies, 2 runs (18 atoms, 24 k-points): 15 min (bands at 19 k-points) and 34 min (with a search for the band edges over many further k-points) on 16 vCPUs (Intel Xeon).", "Together these used 31 vCPU-hours."]}}